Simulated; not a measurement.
{"formula": "Sc2W4Si5", "space_group": "Ibam", "property": "relaxed structure and formation energy", "method": {"name": "r²SCAN", "program": "our DFT code", "known_error": "On alloys and other crystals with few anions or none in our tests, it missed measured formation enthalpies by 0.05 eV per atom and volumes by 1.5% on average. Its competing phases and elements may have used any of our builds. Put on one zero, their energies agreed within 0.13 meV per atom in nine of ten, but about one magnetic run in fifty ended in another state."}, "notes": ["A learned potential took the relaxation's first steps, and DFT finished it. No distortion of lower symmetry was looked for, except any that an order of spins or orbitals brings, so the crystal may be unstable against one.", "The values with spin–orbit coupling rest on a further run, with no atom moved. All the others leave it out. In our tests on six compounds, our DFT code and VASP differed by 0.01 eV per atom on average in the coupling's effect on the formation energy.", "The hull is built from a list of measured and predicted phases of these elements, in the same method. Most of those were relaxed by a learned potential and then loosely by DFT, which in a few left the potential's cell as it was.", "In our tests the cohesive energies of 22 transition metals missed by 0.4 eV per atom on average, and a compound carries its elements' errors in proportion.", "The states at the Fermi level are averaged over about 0.1 eV.", "A label such as W1 counts that element's sites, in the structure's order.", "The formation energy is relative to hcp Sc (ferromagnetic in r²SCAN, unlike the real metal; the moments lower that metal by about 40 meV per Sc atom), bcc W and diamond Si.", "Our list of phases has no other structure of this formula, so none was compared."], "values": {"formation_energy_eV_per_atom": -0.497, "energy_above_hull_meV_per_atom": 37, "cohesive_energy_eV_per_atom": 6.25, "band_gap_eV": 0.0, "states_at_fermi_level_per_eV_per_atom": 0.43, "unenhanced_sommerfeld_coefficient_mJ_per_K2_per_mol_of_atoms": 1.01, "density_g_per_cm3": 9.61, "volume_Å3_per_atom": 15.16, "magnetic_order": "none", "formation_energy_with_spin_orbit_eV_per_atom": -0.481, "band_gap_with_spin_orbit_eV": 0.0, "states_at_fermi_level_with_spin_orbit_per_eV_per_atom": 0.42, "dimensions_of_bonding": 3, "is_polar": false, "nearest_neighbours_Å": {"Si–Si": 2.42, "W–Si": 2.45, "W–W": 2.57, "Sc–Si": 2.71}, "neighbours": {"Sc": "7 Si at 2.71 to 2.88 Å, 7 W (2 at 3.08, 3 at 3.20 and 2 at 3.34 Å) and 2 Sc at 3.17 Å", "W1": "4 W (2 at 2.57 and 2 at 3.15 Å), 6 Si (2 at 2.57, 2 at 2.63 and 2 at 2.67 Å) and 4 Sc (2 at 3.20 and 2 at 3.34 Å)", "W2": "7 Si at 2.45 to 2.88 Å, 3 Sc (2 at 3.08 and 1 at 3.20 Å) and 4 W (2 at 3.15 and 2 at 3.30 Å)", "Si1": "2 Si at 2.57 Å, 4 W at 2.57 Å and 4 Sc at 2.86 Å", "Si2": "3 Si (1 at 2.42 and 2 at 2.85 Å), 6 W (4 at 2.45 to 2.57 and 2 at 2.88 Å) and 1 Sc at 2.71 Å", "Si3": "5 W (1 at 2.50, 2 at 2.63 and 2 at 2.67 Å), 4 Sc (1 at 2.76, 1 at 2.80 and 2 at 2.88 Å) and 2 Si at 2.97 Å"}, "lowest_mixture_of_other_formulas": [{"formula": "Sc2W3Si4", "space_group": "Pnma", "share_of_atoms": 0.818, "formation_energy_eV_per_atom": -0.6, "structure_is_from": "the Materials Project"}, {"formula": "W3Si4", "space_group": "I4/mmm", "share_of_atoms": 0.127, "formation_energy_eV_per_atom": -0.27, "structure_is_from": "Alexandria"}, {"formula": "W2Si", "space_group": "Fddd", "share_of_atoms": 0.054, "formation_energy_eV_per_atom": -0.158, "structure_is_from": "OQMD"}], "energy_above_that_mixture_meV_per_atom": 37}, "structure": {"cell": {"a": 7.809, "b": 16.652, "c": 5.131}, "sites": [["Sc", "8j", 0.119, 0.1429, 0], ["W", "8g", 0, 0.3096, 0.25], ["W", "8j", 0.2468, 0.4378, 0], ["Si", "4a", 0, 0, 0.25], ["Si", "8j", 0.0798, 0.5623, 0], ["Si", "8j", 0.2039, 0.7893, 0]], "relaxed_in": "r²SCAN", "before_relaxation": {"source": "a guess, made by putting other elements into another crystal's structure, and relaxing or resizing it with learned potentials", "space_group": "Ibam", "cell": {"a": 7.791, "b": 16.604, "c": 5.129}, "sites": [["Sc", "8j", 0.1176, 0.142, 0], ["W", "8g", 0, 0.3083, 0.25], ["W", "8j", 0.2455, 0.4381, 0], ["Si", "4a", 0, 0, 0.25], ["Si", "8j", 0.0808, 0.564, 0], ["Si", "8j", 0.2049, 0.7891, 0]]}}, "notes_on_the_results": {"notes": ["The relaxed crystal is itself among the listed phases, one built by analogy with a form of Sc₂Cr₄Si₅.", "No lower state came from starting with parallel or opposed spins."]}, "run_times": {"relaxation_and_ground_state": ["The learned potential PET-MAD, first guess at the structure, which DFT may not use (22 atoms): 12 s on 4 vCPUs (AMD EPYC).", "Our DFT code, r²SCAN single point, 2 runs (22 atoms): 16 s (120 k-points, light settings) and 25 s (36 k-points, spin-polarised) on 4 vCPUs.", "Our DFT code, r²SCAN single point, 11 runs: from 12 s to 41 s (both of those: 22 atoms, 120 k-points, spin-polarised, light settings) on 16 vCPUs, summing to 3.5 min.", "Our DFT code, r²SCAN relaxation (22 atoms, 135 k-points, 7 steps): 20 s on 16 vCPUs (AMD EPYC).", "Our DFT code, r²SCAN single point with band energies (22 atoms, 135 k-points, bands at 136 k-points): 23 s on 16 vCPUs (AMD EPYC).", "Our DFT code, r²SCAN single point with density of states (22 atoms, 72 k-points, 576-point k-mesh for the density of states): 10 s on 16 vCPUs (AMD EPYC).", "Our DFT code, r²SCAN+SOC single point with density of states (22 atoms, 72 k-points, 576-point k-mesh for the density of states): 59 s on 16 vCPUs (AMD EPYC).", "Together these used 89 vCPU-minutes."]}}